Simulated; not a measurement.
{"formula": "Na3Eu(PO4)2", "space_group": "C2/m", "property": "Bader charges", "method": {"name": "r²SCAN, with Bader's analysis of the density", "program": "our DFT code", "known_error": "In our tests on over 100 crystals, our DFT code's and VASP's mean charges of an element differed by 0.01 e in the median, and by about 0.3 e at most, in perchlorates, where our DFT code's match a calculation with all the electrons."}, "notes": ["A Bader charge is not an oxidation state: in a salt it's usually smaller, and in an alloy it also counts how the atoms share the space.", "Our own script averages the atoms' charges, and gives any maximum of the density on a bond between two like atoms of a non-metal or metalloid to those atoms.", "The remaining notes are on the crystal's structure and ground state.", "r²SCAN puts Eu's filled 4f levels too high, which narrows the gap of a compound of divalent Eu or closes it, and its volume can be 5% too small. It also binds trivalent Eu too weakly, by about 0.6 eV for each Eu atom beyond its usual error, in our test against measurement.", "Beside the open 4f shell of trivalent Ce, Eu or Yb, the gap in r²SCAN usually opens at the 4f levels, and was 4 to 8 times too narrow in our tests on five oxides.", "r²SCAN can choose the wrong magnetic order, or give one to a crystal that really has none."], "caution": "The crystal's structure or ground state is in some doubt; see the notes after the results.", "values": {"mean_charges_e": {"Na": 0.89, "Eu": 2.19, "P": 3.87, "O": -1.58}, "mean_basin_volumes_Å3": {"Na": 8.4, "Eu": 15.4, "P": 2.8, "O": 15.8}}, "structure": {"cell": {"a": 8.905, "b": 5.688, "c": 6.839, "beta": 93.41}, "sites": [["Na", "2a", 0, 0, 0], ["Na", "4i", 0.3217, 0, 0.1824], ["Eu", "2c", 0, 0, 0.5], ["P", "4i", 0.3442, 0, 0.7109], ["O", "4i", 0.2218, 0, 0.8583], ["O", "4i", 0.2685, 0, 0.5033], ["O", "8j", 0.053, 0.2807, 0.2583]], "relaxed_in": "r²SCAN", "starting_structure": "a calculated one, made by putting other elements into a structure from the Materials Project or the Crystallography Open Database and relaxing it with the learned potential PET-OMat"}, "ground_state": {"method": "r²SCAN", "program": "our DFT code", "energy_above_hull_meV_per_atom": 11, "magnetic_order": "antiferromagnetic", "kind_of_order_is_decided_in_this_method": false}, "notes_on_the_results": {"notes": ["The remaining notes are on the crystal's structure and ground state.", "The crystal lies 11 meV per atom above another structure of this formula, one built by analogy with a form of K₃EuP₂O₈, in space group P2_1.", "Its Eu has a moment of about 6 μB, which marks it as trivalent, or nearly so. The real trivalent ion has no moment in its ground state, since its orbital moment, which is left out here, cancels its spin. r²SCAN also puts its one empty majority-spin 4f level at or just above the Fermi level, which closes any real gap or makes it far too narrow.", "The magnetic order is undecided, since the lowest states are too close to rank with confidence.", "The gap depends on the order: in r²SCAN and on the same k-points, another state, with a net moment of 6.0 μB per formula unit, has a gap that is 0.19 eV narrower."]}, "run_times": {"this_property": ["Our DFT code, r²SCAN single point with Bader charges (28 atoms, 144 k-points, spin-polarised): 37 s on 16 vCPUs (AMD EPYC)."]}}